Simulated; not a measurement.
{"formula": "Cs3Tb2DyS6", "space_group": "C2/m", "property": "band gap", "method": {"name": "HSE06, without phonons or spin–orbit coupling", "program": "our DFT code", "known_error": "In our tests on six semiconductors with 4f electrons in the core, HSE06's gap was narrower than the measured one, mostly an edge of absorption, by 0.35 eV on average and by up to 0.6."}, "notes": ["HSE06's band edges were sought on its k-mesh, at points where the ground state's bands lie at or near their edges, and where its own levels pointed to a narrower gap. So a place that symmetry doesn't fix is usually taken from those bands, and is only rough.", "Real 4f levels can lie within the gap, and absorb light below it.", "Coordinates of k are in the reciprocal axes of the conventional cell.", "The remaining notes are on the crystal's structure and ground state.", "Tb and Dy are calculated as trivalent, with their 4f electrons held in the core, so those moments and levels are left out. Their PAW files are pslibrary's, regenerated with an added f projector that was set by agreement with VASP."], "structure": {"cell": {"a": 7.043, "b": 12.2, "c": 8.36, "beta": 106.31}, "sites": [["Cs", "2a", 0, 0, 0], ["Cs", "4g", 0, 0.3331, 0], ["Tb", "4h", 0, 0.1666, 0.5], ["Dy", "2d", 0, 0.5, 0.5], ["S", "4i", 0.2291, 0, 0.6835], ["S", "8j", 0.2271, 0.334, 0.6833]], "relaxed_in": "r²SCAN+rVV10", "starting_structure": "a calculated one from the Alexandria database"}, "values": {"band_gap_eV": 2.99, "gap_type": "indirect", "valence_top_at": "Γ", "conduction_bottom_at": "zone-boundary point k = (0.5, 0.5, −0.5)", "least_direct_gap_eV": 3.33, "least_direct_gap_at": "near k = (0.5, 0.39, −0.5)"}, "ground_state": {"method": "r²SCAN+rVV10", "program": "our DFT code", "energy_above_hull_meV_per_atom": 3, "band_gap_eV": 2.4, "magnetic_order_without_4f_moments": "none"}, "run_times": {"this_property": ["Our DFT code, HSE06 single point with band energies (12 atoms, 30 k-points, bands at 5 k-points): 2.3 min on 16 vCPUs (Intel Xeon)."]}}